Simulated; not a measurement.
{"formula": "K2HfCl2F4", "space_group": "C2/m", "property": "orbital make-up of the electronic states", "method": {"name": "r²SCAN, with Löwdin's projections of the states", "program": "our DFT code", "known_error": "In our tests on 61 crystals, our DFT code and VASP agreed within 0.05 eV on a centre and 1 point on a share nine times in ten, but another choice of orbitals often changes a share by 10 to 60% of itself, and typically moves a centre by 0.1 eV, or by 0.3 for an early metal's d and 0.7 for a metal's p."}, "notes": ["Our DFT code projects the states on free atoms' orbitals, made orthogonal by Löwdin's method, and our own script averages over energy, so counts and shares are approximate.", "A shell's centre is the mean energy of the middle 80% of its filled states, over all its element's atoms, and its marks are the means around their 10% and 90% points. Its count includes its share of the bonds, so a formally empty shell has one too.", "What a shell has below the lowest energy that is counted, as in the 2s bands of N, O and F, is left out, so its count can be short.", "Energies are from the valence-band top, and states are counted down to −12 eV, or −17 for K 3p. A shell may have gaps between its marks, so its centre is a mean and needn't be a level. Weight in a distant band can pull a mark far out, and the centre too.", "The shares of the highest filled and the lowest empty state are means over any states that are degenerate with them. Those within 0.3 eV can differ, since a flatter band nearby can outweigh that state.", "The rest of the states lies in shells that aren't named, such as most elements' outer s, or in no orbital, as between the atoms. Most metals' empty p shells aren't projected on, so their neighbours' counts and shares take in part of that weight.", "These states are calculated without spin–orbit coupling, which would split Hf 5d.", "The remaining notes are on the crystal's structure and ground state.", "The gap of a halide in r²SCAN is typically 25 to 35% too narrow, by our tests."], "structure": {"cell": {"a": 12.017, "b": 6.043, "c": 5.079, "beta": 94.13}, "sites": [["K", "4i", 0.3648, 0, 0.3545], ["Hf", "2a", 0, 0, 0], ["Cl", "4i", 0.1891, 0, 0.8236], ["F", "8j", 0.0488, 0.2395, 0.2503]], "relaxed_in": "r²SCAN", "starting_structure": "a calculated one from the Alexandria database"}, "values": {"filled_shells": {"K 3p": {"electrons_per_atom": 6.0, "centre_eV": -10.4, "lower_mark_eV": -10.5, "upper_mark_eV": -10.3}, "Hf 5d": {"electrons_per_atom": 1.6, "centre_eV": -2.74, "lower_mark_eV": -3.6, "upper_mark_eV": -1.6}, "Cl 3p": {"electrons_per_atom": 5.6, "centre_eV": -0.62, "lower_mark_eV": -2.1, "upper_mark_eV": -0.1}, "F 2p": {"electrons_per_atom": 5.6, "centre_eV": -2.25, "lower_mark_eV": -3.5, "upper_mark_eV": -1.3}}, "shares_within_0.3_eV_of_the_valence_band_top_percent": {"Cl 3p": 90, "F 2p": 7, "Hf 5d": 1, "the rest": 1}, "shares_within_0.3_eV_of_the_conduction_band_bottom_percent": {"Hf 5d": 78, "F 2p": 10, "Cl 3p": 6, "the rest": 7}, "shares_of_the_highest_filled_state_percent": {"Cl 3p": 88, "F 2p": 9, "Hf 5d": 2, "the rest": 1}, "shares_of_the_lowest_empty_state_percent": {"Hf 5d": 77, "F 2p": 9, "Cl 3p": 6, "the rest": 8}}, "ground_state": {"method": "r²SCAN", "program": "our DFT code", "energy_above_hull_meV_per_atom": 44, "magnetic_order": "none"}, "notes_on_the_results": {"notes": ["The highest energy at which K 3p holds most of the states is −10.23 eV, and the next band begins 0.35 eV above that."]}, "run_times": {"this_property": ["Our DFT code, r²SCAN single point with density of states (9 atoms, 5×5×5 k-mesh, 11×11×11 k-mesh for the density of states): 12 s on 16 vCPUs (AMD EPYC)."]}}